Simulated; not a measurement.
{"formula": "Pa6BCl15", "space_group": "Im-3m", "property": "band gap", "method": {"name": "HSE06, without phonons or spin–orbit coupling", "program": "dft", "known_error": "We have no test on such magnets, and in our tests on four magnetic dioxides of actinides HSE06 missed the measured gap by 0.3 eV on average."}, "notes": ["Whether the gap is direct is judged in the zone of the magnetic cell, which is twice as large as the crystal's primitive cell and folds its bands.", "Spin–orbit coupling, which is left out, splits the 5f bands of protactinium, and may change this gap markedly.", "HSE06 with spin–orbit coupling isn't set up here for magnets.", "The remaining notes are on the crystal's structure and ground state.", "Few compounds of Pa have been made, so a missing competing phase is likelier than usual.", "A partly filled 5f shell has several states in r²SCAN, and a calculation can end in one that is up to 0.1 eV per atom above the lowest, with another gap and another ranking of the magnetic orders.", "r²SCAN puts the filled 5f levels of protactinium too high and the empty ones too low, so the real gap may be much wider than r²SCAN's, as it was by 1.5 to 2 eV in our tests of three dioxides.", "The ground state's band edges weren't searched for again with spin–orbit coupling, so its gap with that may be too wide. The ground state's two gaps alone don't show whether spin–orbit coupling has inverted the bands.", "r²SCAN+rVV10 can choose the wrong magnetic order, or give one to a crystal that really has none."], "caution": "The crystal's structure or ground state is in some doubt; see the notes after the results.", "values": {"band_gap_eV": 0.77, "gap_type": "indirect, but nearly direct", "least_direct_gap_eV": 0.78, "band_gap_with_spin_orbit_eV": null, "sizes_of_the_largest_moments_within_atomic_spheres_μB": {"Pa": 0.91}}, "structure": {"cell": {"a": 10.716}, "sites": [["Pa", "12e", 0.2404, 0, 0], ["B", "2a", 0, 0, 0], ["Cl", "6b", 0, 0.5, 0.5], ["Cl", "24h", 0, 0.2538, 0.2538]], "relaxed_in": "r²SCAN+rVV10", "starting_structure": "a calculated one from the Alexandria database"}, "ground_state": {"method": "r²SCAN+rVV10", "program": "dft", "energy_above_hull_meV_per_atom": 84, "band_gap_eV": 0.54, "band_gap_with_spin_orbit_eV": 0.36, "magnetic_order": "antiferromagnetic"}, "notes_on_the_results": {"notes": ["The remaining notes are on the crystal's structure and ground state.", "The ground state's moments on protactinium are the spins alone, without the orbital moments that spin–orbit coupling brings. The real moments on protactinium, and their order, may be quite different, or they may vanish.", "In its magnetic order, a distortion strains the crystal by up to 0.3% and shifts atoms by up to 0.05 Å, which is averaged out in the structure that is given."]}, "run_times": {"this_property": ["HSE06 single point with band energies, 2 runs (44 atoms, 4 k-points, bands at 4 k-points, spin-polarised): 12 to 21 min each on 32 vCPUs.", "PBEsol+U single point, with its SCF unconverged (44 atoms, 3 k-points, spin-polarised): 19 min on 4 vCPUs (Intel Xeon).", "PBEsol+U single point, with its SCF unconverged (44 atoms, 3 k-points, spin-polarised): 11 min on 16 vCPUs (Intel Xeon).", "PBEsol+U single point, 2 runs (44 atoms, 3 k-points, spin-polarised): 1.9 to 10 min each on 16 vCPUs.", "PBEsol+U single point (44 atoms, 3 k-points, spin-polarised): 1.8 min on 4 vCPUs (AMD EPYC).", "PBEsol+U search for the lowest filling of the orbitals (44 atoms, 3 k-points, spin-polarised, light settings): 9.4 min on 16 vCPUs (Intel Xeon).", "Together these used 27 vCPU-hours."]}}